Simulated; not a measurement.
{"formula": "LiUO2(AsO4)·4H2O", "space_group": "P4/n", "property": "large polarons", "method": {"name": "r²SCAN+rVV10, by Fröhlich's model and Feynman's solution of it, from the band masses, the Born charges and the vibrations at Γ, with the response to a field in r²SCAN", "program": "dft", "known_error": "In our tests on six simple semiconductors and halides, the electrons' coupling lay within 20% of the value that follows from measurements in five (listed by Devreese, arXiv:cond-mat/0004497) and was half of it in CuCl (whose measured phonon we took from memory), and holes, edges of d or f bands and compounds of Pb, Bi or Po weren't tested."}, "notes": ["Spin–orbit coupling is left out. Where an edge is made of the levels of U or As, other than s levels, it can change that carrier's mass severalfold, and the other values change with the mass.", "Masses are in electron masses, at the polar phonons' energy from each band edge, and α is the Fröhlich coupling. The model leaves out short-range forces, which can trap a carrier whatever its α.", "Here k is in the reciprocal vectors of the cell that is given.", "The remaining notes are on the crystal's structure and ground state.", "Where empty 5f levels set the gap, that in r²SCAN+rVV10 can be far narrower than a hybrid functional's, and we haven't tested it against measurement.", "With spin–orbit coupling a gap in r²SCAN+rVV10 is usually too narrow, so it needn't be nearer the real one than the gap without."], "structure": {"origin_choice": 2, "cell": {"a": 6.993, "c": 9.052}, "sites": [["Li", "2a", 0.25, 0.75, 0], ["U", "2c", 0.25, 0.25, 0.3889], ["H", "8g", 0.0807, 0.1087, 0.8918], ["H", "8g", 0.0717, 0.8376, 0.2229], ["As", "2b", 0.25, 0.75, 0.5], ["O", "2c", 0.25, 0.25, 0.1914], ["O", "2c", 0.25, 0.25, 0.5863], ["O", "8g", 0.0283, 0.8052, 0.1231], ["O", "8g", 0.0713, 0.6824, 0.6134]], "relaxed_in": "r²SCAN+rVV10", "starting_structure": "a measured one, of the deuterated compound, from the Crystallography Open Database"}, "values": {"electron_frohlich_coupling": null, "electron_polaron_binding_meV": null, "electron_polaron_mass_m_e": null, "hole_frohlich_coupling": null, "hole_polaron_binding_meV": null, "hole_polaron_mass_m_e": null, "mean_longitudinal_polar_phonon_meV": 56}, "ground_state": {"method": "r²SCAN+rVV10", "program": "dft", "energy_above_hull_meV_per_atom": 0, "magnetic_order": "none"}, "notes_on_the_results": {"notes": ["ε∞ is 2.64 and ε₀ is 6.32, and 1/ε∞ − 1/ε₀, as a mean over directions, is 0.217. The longitudinal polar modes that screen most lie between 22 and 118 meV. One mean stands for them only roughly.", "Electrons, at Γ: their bands are flat in some direction, so they have no mass, and the model doesn't apply.", "Holes, at Z: the conductivity mass is 12, and α uses ⟨√m⟩² = 14. Summed over the polar modes, α is 13.85, and with a mean phonon of 56 meV the length √(ħ/2mω) is 2.2 Å. The polaron is bound by 1300 meV, and its mass is 9900. By direction and band, the masses run from about 5.4 to 23 or more, so one mass stands for them only roughly. The polaron's binding and mass are unsure, since so strongly coupled a carrier may well trap itself and hop, which a large polaron's model doesn't describe. None of these numbers for the holes counts as a value, since in r²SCAN+rVV10 another valley at a point near k = (0.49, 0.49, 0), or a flat stretch of the band, lies within 0.05 eV of their edge, and the model leaves that out."]}, "run_times": {"this_property": ["r²SCAN+rVV10 finite-difference Γ-point phonons with their ground state (42 atoms, 36 k-points): 89 min on 16 vCPUs (AMD EPYC).", "r²SCAN DFPT permittivity and Born charges with their ground state (42 atoms, 36 k-points, 144-point k-mesh for the field's response in a reduced basis): 5.1 min on 16 vCPUs (AMD EPYC).", "r²SCAN+rVV10 single point with band energies, 5 runs (42 atoms, 36 k-points): from 6 s (bands at 3 k-points) to 16 s (bands at 49 k-points) on 16 vCPUs (AMD EPYC), summing to 51 s.", "Together these used 25 vCPU-hours."]}}